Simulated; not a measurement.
{"formula": "Zr2Ru12P7", "space_group": "P-6", "property": "plasma frequency and Fermi velocity", "method": {"name": "r²SCAN", "program": "The DFT code and BoltzTraP2 26.3.1", "known_error": "In our tests on 28 metals, its plasma frequencies missed the measured ones by 13% in the median and were mostly too high, most of all in the magnets Fe and FeSn, at 1.7 and 2.6 times the measured."}, "notes": ["BoltzTraP2 interpolated the bands from 234 irreducible k-points. The sums over the Fermi surface are at 300 K, without spin–orbit coupling. The plasma frequency is Drude's, unscreened. All electrons are taken to have one mean free path λ, which isn't calculated. Correlations that make electrons heavier are left out."], "structure": {"cell": {"a": 9.298, "c": 3.877}, "sites": [["Zr", "1a", 0, 0, 0], ["Zr", "1d", "1/3", "2/3", 0.5], ["Ru", "3j", 0.0987, 0.4045, 0], ["Ru", "3j", 0.3924, 0.2219, 0], ["Ru", "3k", 0.0575, 0.7801, 0.5], ["Ru", "3k", 0.5411, 0.1192, 0.5], ["P", "1e", "2/3", "1/3", 0], ["P", "3j", 0.0899, 0.64, 0], ["P", "3k", 0.2625, 0.0497, 0.5]], "relaxed_in": "r²SCAN", "starting_structure": "a calculated one from the Alexandria database"}, "values": {"plasma_frequency_eV": 1.6, "rms_fermi_velocity_1e5_m_per_s": 3.38, "resistivity_times_mean_free_path_1e-16_ohm_m2": 65.6, "lowest_plasma_frequency_eV": 0.87, "highest_plasma_frequency_eV": 2.49, "resistivity_times_mean_free_path_along_best_axis_1e-16_ohm_m2": 27.2, "resistivity_times_mean_free_path_along_worst_axis_1e-16_ohm_m2": 221}, "ground_state": {"method": "r²SCAN", "program": "dft", "energy_above_hull_meV_per_atom": 0, "magnetic_order": "none"}, "notes_on_the_results": {"notes": ["The plasma frequency is 0.87 eV in the ab plane and 2.49 along c, with a root mean square of 1.60. On their own k-mesh, these sums have 0.12 states per eV and atom at the Fermi level.", "The resistivity times λ is 221 × 10⁻¹⁶ Ω m² in the ab plane and 27.2 along c, with a harmonic mean of 65.6."]}, "run_times": {"this_property": ["r²SCAN single point with band energies, 5 runs (21 atoms, 250 k-points): from 14 s (bands at 35 k-points) to 83 s (bands at 320 k-points) on 16 vCPUs (AMD EPYC), summing to 4.0 min.", "BoltzTraP2, band interpolation and Boltzmann transport, 3 runs (21 atoms, 7 bands): from 3 s (35 irreducible k-points) to 4 s (234 irreducible k-points) on 4 vCPUs (Intel Xeon), summing to 10 s.", "Together these used 64 vCPU-minutes."]}}